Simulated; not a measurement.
{"formula": "HfFe4Al8", "space_group": "I4/mmm", "property": "surface energy and work function", "of": {"face": "(1 1 0)", "termination": "half a plane of Fe, with 2 Al at 0.98 Å beneath it as cut"}, "method": {"name": "r²SCAN on a slab", "program": "dft", "known_error": "In our r²SCAN tests on four faces of Fe and Ni, work functions were 0.25 to 1.0 eV too low, and Fe's mean surface energy matched measurement; other magnets' are untested."}, "notes": ["The slab was started in the crystal's magnetic order, and no other was tried at the face.", "The surface stress is rough: in our test on one face of a metal, it went from 0.8 to 1.9 N/m with the mesh and the thickness.", "The moments are sizes, for each element's outermost atoms, however deep those lie. Each is within a sphere whose radius is about 0.4 of its atom's shortest bond, so a change in that bond at the face changes the value by that alone.", "The cut leaves half of one plane on each side, and a face that ends in a whole plane can have very different values.", "The cut breaks 33.4 Al–Al (2.77 to 3.15 Å), 26.7 Fe–Al (2.49 to 2.59 Å) and 6.7 Hf–Fe (3.27 Å) bonds per nm², for the two new faces together.", "The slab is bare and stoichiometric. A learned potential (PET-OMat) chose its cut and starting positions, from which r²SCAN relaxed it. A reconstruction may have been missed, and no other thickness was tried.", "The values leave out spin–orbit coupling.", "The remaining notes are on the crystal's structure and ground state.", "r²SCAN can give a metal moments that are too large, or that the real one lacks, and can choose the wrong order."], "values": {"surface_energy_J_per_m2": 2.11, "work_function_eV": 4.24, "tensile_surface_stress_averaged_over_directions_N_per_m": 0.9, "outer_atoms_move_out_from_slab_middle_A": {"Fe": -0.16}, "moment_within_spheres_of_topmost_atoms_μB": {"Fe": 2.69}, "their_moment_within_spheres_in_the_crystal_μB": {"Fe": 1.84}}, "structure": {"cell": {"a": 8.576, "c": 4.941}, "sites": [["Hf", "2a", 0, 0, 0], ["Fe", "8f", 0.25, 0.25, 0.25], ["Al", "8i", 0.3382, 0, 0], ["Al", "8j", 0.2847, 0.5, 0]], "relaxed_in": "r²SCAN", "starting_structure": "a calculated one from the Materials Project", "slab": {"atoms": 52, "thickness_A": 12.1, "surface_cell": {"a": 4.94, "b": 12.13, "gamma": 90.0}}}, "ground_state": {"method": "r²SCAN", "program": "dft", "energy_above_hull_meV_per_atom": 0, "magnetic_order": "ferromagnetic"}, "notes_on_the_results": {"notes": ["Another cut of this face gives 2.11 J/m², as the mean of its two sides."]}, "run_times": {"this_property": ["The learned potential PET-OMat, first guess at the structure, which DFT may not use (13 atoms): 9 s on 4 vCPUs (Intel Xeon).", "The learned potential PET-OMat, screening and relaxations of candidate slabs, 3 runs (at most 96 atoms): from 72 s (1 face) to 4.7 min (12 faces) on 16 vCPUs (AMD EPYC), summing to 7.2 min.", "r²SCAN relaxation in a fixed cell (39 atoms, 40 k-points, spin-polarised, cell with vacuum, 5 steps): 6 s on one H100 GPU.", "r²SCAN relaxation in a fixed cell, 4 runs (spin-polarised, cell with vacuum): from 55 s (26 atoms, 64 k-points, 5 steps) to 2.1 min (52 atoms, 24 k-points, 5 steps) on 16 vCPUs (AMD EPYC), summing to 7.0 min.", "r²SCAN single point, 6 runs (spin-polarised): from 65 s (26 atoms, 605 k-points) to 2.4 min (39 atoms, 81 k-points, cell with vacuum) on 16 vCPUs, summing to 11 min.", "r²SCAN single point, 3 runs (spin-polarised): from 73 s (13 atoms, 11×11×11 k-mesh) to 2.4 min (26 atoms, 121 k-points, cell with vacuum) on 4 vCPUs, summing to 5.0 min.", "Together these used 7.0 vCPU-hours and 6 s of an H100.", "These runs were for 5 cuts of its faces together."]}}